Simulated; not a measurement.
{"formula": "Au4InSb", "space_group": "Cm", "property": "orbital make-up of the electronic states", "method": {"name": "r²SCAN, with Löwdin's projections of the states", "program": "our DFT code", "known_error": "In our tests on 61 crystals, our DFT code and VASP agreed within 0.05 eV on a centre and 1 point on a share nine times in ten, but another choice of orbitals often changes a share by 10 to 60% of itself, and typically moves a centre by 0.1 eV, or by 0.3 for an early metal's d and 0.7 for a metal's p."}, "notes": ["Our DFT code projects the states on free atoms' orbitals, made orthogonal by Löwdin's method, and our own script averages over energy, so counts and shares are approximate.", "A shell's centre is the mean energy of the middle 80% of its filled states, over all its element's atoms, and its marks are the means around their 10% and 90% points. Its count includes its share of the bonds, so a formally empty shell has one too.", "Energies are from the Fermi level, and states are counted down to −12 eV, or −17 for In 5s, In 5p, Sb 5s and Sb 5p. A shell may have gaps between its marks, so its centre is a mean and needn't be a level. Weight in a distant band can pull a mark far out, and the centre too.", "Densities of states are of both spins, and are converged to about 5%, except beside narrow peaks and in dips. Those at the Fermi level are averaged over about 0.1 eV, so beside a steep edge they take in its tail.", "The rest of the states lies in shells that aren't named, such as most elements' outer s, or in no orbital, as between the atoms. Most metals' empty p shells aren't projected on, so their neighbours' counts and shares take in part of that weight.", "These states are calculated without spin–orbit coupling, which would split Au 5d, In 5p and Sb 5p."], "caution": "The crystal's structure or ground state is in some doubt; see the notes after the results.", "values": {"filled_shells": {"Au 5d": {"electrons_per_atom": 9.7, "centre_eV": -4.58, "lower_mark_eV": -6.1, "upper_mark_eV": -2.8}, "In 5s": {"electrons_per_atom": 1.4, "centre_eV": -5.69, "lower_mark_eV": -8.3, "upper_mark_eV": -1.0}, "In 5p": {"electrons_per_atom": 2.1, "centre_eV": -3.75, "lower_mark_eV": -7.0, "upper_mark_eV": -0.6}, "Sb 5s": {"electrons_per_atom": 1.8, "centre_eV": -9.43, "lower_mark_eV": -11.0, "upper_mark_eV": -2.5}, "Sb 5p": {"electrons_per_atom": 3.5, "centre_eV": -3.56, "lower_mark_eV": -6.6, "upper_mark_eV": -0.6}}, "states_at_the_fermi_level_per_eV_per_atom": 0.26, "mean_states_per_eV_per_atom_in_ranges_from_the_fermi_level": {"−1.5 to 0 eV": 0.38, "−0.3 to 0 eV": 0.3, "0 to 0.3 eV": 0.25, "0 to 1.5 eV": 0.33}, "shares_at_the_fermi_level_percent": {"Sb 5p": 26, "In 5p": 21, "Au 5d": 19, "In 5s": 8, "Sb 5s": 2, "the rest": 23}, "states_at_the_fermi_level_per_eV_per_atom_of_its_element": {"Au 5d": 0.075, "In 5s": 0.13, "In 5p": 0.33, "Sb 5s": 0.029, "Sb 5p": 0.4}}, "structure": {"cell": {"a": 8.109, "b": 4.73, "c": 7.67, "beta": 115.53}, "sites": [["Au", "2a", 0, 0, 0], ["Au", "2a", 0.0676, 0, 0.386], ["Au", "2a", 0.4184, 0, 0.4225], ["Au", "2a", 0.5966, 0, 0.8471], ["In", "2a", 0.6811, 0, 0.252], ["Sb", "2a", 0.2305, 0, 0.7777]], "relaxed_in": "r²SCAN", "starting_structure": "a calculated one from the Alexandria database"}, "ground_state": {"method": "r²SCAN", "program": "our DFT code", "energy_above_hull_meV_per_atom": 47, "magnetic_order": "none"}, "notes_on_the_results": {"notes": ["Within 1.5 eV of the Fermi level the density of states, per eV and atom and averaged over about 0.1 eV, is highest (0.43) at +1.15 eV. Within 1.5 eV of the Fermi level it is lowest (0.24) at +0.15 eV.", "The remaining notes are on the crystal's structure and ground state.", "The crystal's relaxation moved far from the starting structure.", "The crystal's relaxation began in space group P1 with 6 atoms in the primitive cell, and ended within 0.03 Å of the higher symmetry of space group Cm."]}, "run_times": {"this_property": ["Our DFT code, r²SCAN single point with density of states (6 atoms, 405 k-points, 2,890-point k-mesh for the density of states): 79 s on 16 vCPUs (AMD EPYC)."]}}